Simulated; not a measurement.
{"formula": "Mn5Ru6Ge", "space_group": "Cmmm", "property": "Mössbauer parameters", "of": {"nucleus": "99Ru"}, "method": {"name": "r²SCAN", "program": "dft", "known_error": "In our tests its isomer shifts missed 11 measured ones by 0.06 mm/s on average, of a range of 1.9."}, "notes": ["The parameters are for atoms at rest. Velocities are for the γ ray of 89.4 keV. The coupling is eQVzz, for the excited level's tabulated quadrupole moment Q of +231 mb (Stone, IAEA, INDC(NDS)-0833, 2021). A site's number counts its element's sites in the structure's order.", "The hyperfine field rests on the calculated magnetic order, leaves out its orbital and dipolar parts, which can be as large, and isn't given as a value. In our tests on two oxides, with parallel spins, it was 0.9 and 2.9 times the measured one.", "The isomer shift is against Ru metal, from the density at the nucleus by a straight line that is fitted to the measured shifts of 11 sites. Four of those are complex ions, which we calculated in salts of our own choice. We haven't compared this nucleus's calculated couplings with measured ones.", "The gradients are those of the magnetic state, whose order, uneven filling of the orbitals or slight distortion can give a site a gradient or an asymmetry that the structure's symmetry forbids.", "The remaining notes are on the crystal's structure and ground state.", "r²SCAN can give a metal moments that are too large, or that the real one lacks, and can choose the wrong order.", "r²SCAN's large moments on Mn made several metals' volumes over 5% too large in our tests."], "values": {"sites": {"Ru1": {"isomer_shift_mm_per_s": -0.27, "quadrupole_coupling_mm_per_s": -0.04, "Vzz_1e21_V_per_m2": -0.49, "asymmetry": 0.43, "Vzz_axis": "along c", "contact_hyperfine_field_T": null}, "Ru2": {"isomer_shift_mm_per_s": -0.18, "quadrupole_coupling_mm_per_s": -0.07, "Vzz_1e21_V_per_m2": -0.86, "asymmetry": 0.09, "Vzz_axis": "at 29° to its shortest bond (to Mn)", "contact_hyperfine_field_T": null}}, "mean_isomer_shift_mm_per_s": -0.21}, "structure": {"cell": {"a": 4.233, "b": 12.693, "c": 5.981}, "sites": [["Mn", "2a", 0, 0, 0], ["Mn", "4i", 0, 0.3323, 0], ["Mn", "4j", 0, 0.3318, 0.5], ["Ru", "4l", 0, 0.5, 0.2499], ["Ru", "8n", 0, 0.1657, 0.25], ["Ge", "2d", 0, 0, 0.5]], "relaxed_in": "r²SCAN", "starting_structure": "a calculated one from the Alexandria database"}, "ground_state": {"method": "r²SCAN", "program": "dft", "energy_above_hull_meV_per_atom": 4, "magnetic_order": "ferromagnetic"}, "notes_on_the_results": {"notes": ["At Ru1, a coarser mesh of k-points changes the quadrupole coupling by 0.01 mm/s.", "At Ru1 the calculation gives a contact hyperfine field of −26.8 T, counted as positive along the crystal's net spin moment.", "At Ru2, a coarser mesh of k-points changes the quadrupole coupling by 0.01 mm/s.", "At Ru2 the calculation gives a contact hyperfine field of −33.9 T, counted as positive along the crystal's net spin moment.", "By Löwdin's projections, Ru1's d orbitals hold 7.46 electrons, and dxy + dx²−y² − (dxz + dyz)/2 − dz² is −0.01, with z along the axis of Vzz; Ru2's d orbitals hold 7.46 electrons, and dxy + dx²−y² − (dxz + dyz)/2 − dz² is 0.00, with z along the axis of Vzz. These counts move charge from anions to cations, so they compare only between sites with like neighbours, and to about 0.03 electron. A positive imbalance makes Vzz more positive, but uneven p orbitals, which aren't counted, often outweigh it."]}, "run_times": {"this_property": ["r²SCAN single point with electric field gradients, 2 runs (12 atoms, spin-polarised): 35 s (540 k-points) and 1.7 min (1,152 k-points) on 16 vCPUs (Intel Xeon).", "r²SCAN single point (12 atoms, 540 k-points, spin-polarised): 63 s on 16 vCPUs (Intel Xeon).", "Together these used 54 vCPU-minutes."]}}